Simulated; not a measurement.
{"material": "amorphous Si₉₁Zr₉ oxide", "nominal_atomic_percent": {"O": 66.67, "Si": 30.33, "Zr": 3.0}, "how_its_cells_were_made": "The learned potential PET-MAD-S 1.6 cooled 6 melts of about 99 atoms (starting temperature 4200 to 4500 K) at 92 to 99 K/ps, with its pressure corrected to DFT's, to 45% of their starting temperature, and then to 300 K in a few ps. VASP, in r²SCAN+rVV10 without spin, then relaxed each glass's atoms and volume at 0 K. Springs kept the hot anions from pairing. So fast a quench leaves more disorder than a real glass has, and the composition may really crystallise or unmix.", "cell": "Number 2 of 6. One cell's values scatter about the glass's.", "atoms_in_the_cell": {"O": 66, "Si": 30, "Zr": 3}, "structure": {"method": "A learned potential's quench, last relaxed in r²SCAN+rVV10 by our DFT code.", "cubic_cell_side_angstrom": 11.21, "positions_angstrom": {"O": [[3.54, 8.4, 3.68], [3.89, 10.75, 4.73], [5.7, 8.24, 10.39], [0.92, 5.14, 9.3], [4.39, 10.55, 11.14], [3.8, 8.2, 0.99], [2.79, 10.37, 2.01], [8.52, 6.21, 6.19], [9.04, 0.95, 9.49], [1.24, 10.89, 4.58], [1.47, 8.04, 2.15], [11.08, 4.38, 7.02], [5.82, 4.52, 7.79], [10.92, 4.4, 2.22], [3.35, 1.58, 1.04], [11.01, 1.91, 1.24], [3.55, 6.17, 9.22], [5.56, 8.81, 5.26], [10.78, 9.07, 3.69], [7.87, 3.62, 6.32], [6.99, 5.16, 4.37], [9.66, 8.22, 7.53], [2.32, 5.42, 7.1], [8.63, 5.76, 2.43], [7.97, 9.75, 10.04], [9.58, 4.54, 4.53], [1.82, 3.55, 0.06], [9.56, 5.81, 8.55], [10.47, 8.02, 10.02], [2.39, 3.58, 2.57], [3.22, 8.82, 9.61], [0.46, 9.8, 8.22], [7.7, 3.15, 8.85], [6.64, 3.26, 1.48], [2.48, 0.61, 6.67], [4.58, 10.72, 7.81], [8.1, 8.87, 5.59], [7.61, 0.74, 1.4], [3.06, 8.87, 6.35], [10.21, 7.93, 1.37], [5.23, 0.14, 2.22], [1.68, 4.07, 5.07], [8.14, 7.42, 11.13], [2.12, 0.48, 9.08], [10.2, 5.62, 11.17], [8.94, 2.52, 2.71], [6.17, 1.83, 7.1], [0.27, 2.36, 3.82], [1.84, 2.89, 7.57], [10.27, 3.37, 9.42], [7.21, 7.06, 8.34], [7.1, 7.65, 3.46], [1.19, 7.42, 8.28], [7.15, 10.27, 3.58], [6.0, 5.75, 1.98], [10.15, 0.3, 3.33], [10.92, 6.58, 3.55], [8.75, 2.83, 0.1], [2.79, 1.82, 4.36], [10.19, 10.43, 5.82], [6.47, 0.55, 9.27], [8.27, 10.54, 7.61], [6.84, 9.45, 1.16], [6.17, 5.07, 10.67], [4.26, 4.07, 0.86], [4.13, 1.98, 8.5]], "Si": [[1.75, 2.97, 3.9], [2.9, 8.75, 2.24], [5.78, 4.53, 0.94], [9.77, 7.16, 0.03], [7.16, 6.1, 3.05], [5.3, 0.89, 8.15], [6.73, 10.77, 2.1], [3.98, 9.15, 5.07], [2.62, 1.57, 8.04], [6.81, 3.27, 7.48], [7.91, 11.05, 9.11], [10.43, 1.78, 2.74], [10.02, 5.3, 3.17], [8.24, 4.84, 5.36], [11.13, 8.38, 8.62], [4.24, 8.96, 10.83], [11.16, 7.91, 2.67], [2.96, 3.16, 1.12], [1.45, 4.15, 6.64], [10.9, 10.52, 4.35], [2.09, 6.08, 8.56], [6.94, 8.91, 4.45], [9.07, 9.61, 6.6], [8.62, 6.79, 7.66], [7.19, 8.71, 10.99], [2.59, 0.41, 5.06], [8.87, 2.53, 9.72], [10.74, 4.71, 8.56], [3.91, 0.11, 1.29], [7.94, 2.32, 1.46]], "Zr": [[2.61, 9.93, 8.08], [11.11, 3.78, 0.38], [5.58, 6.0, 9.08]]}}, "density": {"method": "The volume that VASP's r²SCAN+rVV10 gave after the learned potential's quench.", "known_error": "It was 4% from the measured density (root mean square) in 45 oxide glasses and dense films.", "g_per_cm3": 2.56}, "thermal_conductivity": {"method": "Calculated by the harmonic theory of Allen and Feldman, in r²SCAN+rVV10 without spin, by our plane-wave PAW DFT code. That relaxed the cell's atoms again at its volume, to 0.003 eV/Å, and found its force constants by perturbation theory, at 500 eV and Γ. They were interpolated to 4×4×4 wavevectors, with the long-ranged forces of the Born charges. A mode's diffusivity sums its couplings to the others by the heat flux, and we gave that sum's delta function a Gaussian's standard deviation of 1.5 meV, which is four spacings of the lower half of the modes. The modes have Bose–Einstein statistics, and the structure is frozen at every temperature. Anharmonicity, the long free paths of sound waves, any electrons' heat and a film's interfaces are left out.", "known_error": "It usually reads low, and it failed its check on films. For about 55 bulk oxide glasses at room temperature, it gave a median 0.8 of the measured value, and 0.65 to 1.1 for eight in ten. About a quarter of those were measured as diffusivities, which we multiplied by our own heat capacities. For 19 oxide and nitride films the median was 0.8 too, but that range was 0.5 to 1.6, and it predicted the changes between one laboratory's films no better than assuming none. In–Zn and In–Ga–Zn oxides read 0.45 to 0.75, and no oxide of Hf or Zr could be checked. Other temperatures are nearly unchecked, and the cold values can be much lower still, as Si₃N₄'s was at 100 K.", "at_300_k_w_per_m_k": 0.849, "along_x_y_and_z_at_300_k_w_per_m_k": [0.907, 0.821, 0.82], "by_temperature_w_per_m_k": {"100 K": 0.433, "150 K": 0.595, "200 K": 0.707, "250 K": 0.788, "300 K": 0.849, "400 K": 0.935, "500 K": 0.99, "600 K": 1.03}}, "dielectric_response": {"method": "Perturbation theory in r²SCAN+rVV10 by our DFT code, on a shifted 2×2×2 mesh, with the ions' part from the harmonic modes at Γ. One soft mode can dominate that part in a cell.", "known_error": "These weren't themselves checked against measurements. In 356 oxide cells both constants were a median 2% above those of a method in VASP, whose static constant erred by about 25% against measured oxides. That one was 1.6 to 1.8 times too high for five of nine films with much La or Zr, and only 0.4 to 0.6 of the four highest measured constants, those of Nb₂O₅, SrTa₂O₆, LaLuO₃ and a bismuth borate.", "electronic_dielectric_constant": 2.37, "static_dielectric_constant": 4.86, "mean_born_charges_e": {"O": -1.7, "Si": 3.3, "Zr": 4.34}}, "run_times": ["r²SCAN+rVV10 relaxation, perturbation theory with a field and Allen–Feldman sums in our DFT code (99 atoms): 419 s on 16 vCPUs (AMD EPYC)."]}